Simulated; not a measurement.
{"formula": "NaCu3Te2", "space_group": "R-3m", "property": "Seebeck coefficient against doping and temperature", "of": {"carriers": "holes"}, "method": {"name": "Boltzmann equation at a constant relaxation time, on HSE06's bands with spin–orbit coupling, as our own script fitted them to its levels and r²SCAN's", "program": "The DFT code and BoltzTraP2 26.3.1", "known_error": "In our tests on 16 doped crystals with gaps under 1 eV in r²SCAN, it missed 66 measured coefficients by 20 μV/K in the median, and nine in ten by under 70."}, "notes": ["BoltzTraP2 interpolated the bands from 135 k-points that symmetry leaves distinct, and misses further points near the edges by about 1 meV.", "Each mass is that of one parabolic band with as many holes and the same conductivity or Seebeck coefficient. Those are of the holes alone, and count the undoped crystal's own among them.", "The values without an axis are for grains of all orientations side by side.", "While one sign of carrier conducts, the coefficient depends on how the relaxation time changes with energy, and not on its length. The second set of values has scattering in proportion to the density of states, which in doped crystals missed measurements by more, nearly always falling short, and sometimes had the wrong sign.", "Doping only moves the Fermi level in the static crystal's bands, which is crude at 10²¹ per cm³. Phonon drag and polarons are left out, and whether the crystal can be so doped or so heated isn't calculated.", "The remaining notes are on the crystal's structure and ground state.", "r²SCAN puts Cu's and Ag's filled d levels too high, so such a compound's gap is typically 0.6 to 1.1 eV too narrow, and can close.", "With spin–orbit coupling a gap in r²SCAN is usually too narrow, so it needn't be nearer the real one than the gap without."], "caution": "Some of these results are doubtful; see the notes after them.", "values": {"net_doping_per_cm3": [1e+18, 1e+19, 1e+20, 1e+21], "seebeck_coefficient_microvolt_per_K": {"300 K": [395, 209, 75, 40], "600 K": [504, 309, 140, 82], "900 K": [468, 383, 206, 122]}, "seebeck_coefficient_with_scattering_by_density_of_states_microvolt_per_K": {"300 K": [322, 138, 21, 0], "600 K": [422, 230, 64, 6], "900 K": [29, 284, 110, 21]}, "seebeck_coefficient_by_axis_microvolt_per_K": {"a": {"300 K": [395, 209, 76, 39], "600 K": [504, 310, 139, 81], "900 K": [509, 383, 205, 122]}, "c": {"300 K": [392, 201, 53, 53], "600 K": [497, 305, 150, 97], "900 K": [-161, 387, 236, 133]}}, "conductivity_over_relaxation_time_1e18_per_ohm_m_s": {"300 K": [0.084, 0.79, 5.4, 19], "600 K": [0.058, 0.56, 4.4, 21], "900 K": [0.047, 0.42, 3.6, 22]}, "conductivity_over_relaxation_time_by_axis_1e18_per_ohm_m_s": {"a": {"300 K": [0.12, 1.1, 7.9, 28], "600 K": [0.084, 0.82, 6.5, 30], "900 K": [0.067, 0.61, 5.2, 31]}, "c": {"300 K": [0.0079, 0.075, 0.41, 3.0], "600 K": [0.0051, 0.049, 0.36, 2.9], "900 K": [0.0087, 0.038, 0.33, 2.9]}}, "undoped_seebeck_coefficient_microvolt_per_K": {"600 K": -367, "900 K": -296}, "undoped_seebeck_coefficient_with_scattering_by_density_of_states_microvolt_per_K": {"600 K": -657, "900 K": -445}, "undoped_seebeck_coefficient_by_axis_microvolt_per_K": {"a": {"600 K": -193, "900 K": -152}, "c": {"600 K": -762, "900 K": -601}}, "undoped_conductivity_over_relaxation_time_1e18_per_ohm_m_s": {"600 K": 0.0012, "900 K": 0.03}, "undoped_conductivity_over_relaxation_time_by_axis_1e18_per_ohm_m_s": {"a": {"600 K": 0.0013, "900 K": 0.031}, "c": {"600 K": 0.0011, "900 K": 0.029}}, "undoped_carriers_of_each_sign_per_cm3": {"600 K": 5100000000000000.0, "900 K": 1.7e+17}, "fermi_level_below_the_valence_band_top_eV": {"300 K": [-0.05, 0.01, 0.12, 0.37], "600 K": [-0.18, -0.06, 0.09, 0.35], "900 K": [-0.33, -0.16, 0.04, 0.33]}, "conductivity_mass_in_electron_masses": {"300 K": [0.33, 0.36, 0.52, 1.4], "600 K": [0.49, 0.5, 0.64, 1.4], "900 K": [0.67, 0.68, 0.78, 1.3]}, "seebeck_mass_in_electron_masses": {"300 K": [0.46, 0.48, 0.56, 1.3], "600 K": [0.54, 0.55, 0.59, 1.4], "900 K": [0.66, 0.66, 0.72, 1.5]}, "highest_power_factor_over_relaxation_time_1e10_W_per_m_K2_s": {"300 K": 3.8, "600 K": 14, "900 K": 33}, "doping_at_that_power_factor_per_cm3": {"300 K": 3e+19, "600 K": 1e+21, "900 K": 1e+21}, "seebeck_coefficient_at_that_power_factor_microvolt_per_K": {"300 K": 139, "600 K": 82, "900 K": 122}, "with_a_coefficient_of_at_least_100_microvolt_per_K": {"highest_power_factor_over_relaxation_time_1e10_W_per_m_K2_s": {"600 K": 8.7}, "doping_at_that_power_factor_per_cm3": {"600 K": 7e+19}, "seebeck_coefficient_at_that_power_factor_microvolt_per_K": {"600 K": 159}}, "gap_of_these_bands_eV": 0.79}, "structure": {"cell": {"a": 4.246, "c": 23.777}, "sites": [["Na", "3a", 0, 0, 0], ["Cu", "3b", 0, 0, 0.5], ["Cu", "6c", 0, 0, 0.1338], ["Te", "6c", 0, 0, 0.2458]], "relaxed_in": "r²SCAN", "starting_structure": "a calculated one from the Materials Project"}, "ground_state": {"method": "r²SCAN", "program": "dft", "energy_above_hull_meV_per_atom": 59, "magnetic_order": "none"}, "notes_on_the_results": {"notes": ["The bands are r²SCAN's, corrected by a fit to HSE06's own levels at 46 k-points. Near the edges the fit misses a point that is left out of it by about 4 meV, on average.", "The bands have a gap of 0.79 eV, against a gap of 0.40 eV in r²SCAN with spin–orbit coupling. HSE06 was made self-consistent on a thin k-mesh, which can widen a narrow gap by about 0.05 eV.", "Within 0.3 eV of their top, the valence bands have maxima at Γ (one valley).", "The undoped crystal's own electrons and holes change the coefficient by 10 μV/K or more up to 10¹⁸ per cm³ at 900 K, and the second set's often at heavier doping and lower temperature too. Those values hang on the gap, and on giving electrons and holes the same relaxation time.", "The undoped values hang on the gap, and the coefficient above all on the assumption that electrons and holes have the same relaxation time. At 600 K they hold only for a perfect crystal, since a real one's defects can outnumber so few carriers. At 300 K the gap is too wide for the sums to give them.", "The highest power factor is sought among the dopings of 10¹⁷ to 10²¹ per cm³ that give the coefficient the carriers' own sign, and leave the Fermi level within 0.5 eV of the gap. At 600 and 900 K it is still rising at one of those limits. At 600 K its coefficient is under 100 μV/K in size, so the carriers' own conduction of heat would leave a poor thermoelectric.", "The remaining notes are on the crystal's structure and ground state.", "The crystal's relaxation began in space group R3m with 6 atoms in the primitive cell, and ended within 0.03 Å of the higher symmetry of space group R-3m.", "Another structure of this formula, one from Alexandria in space group C2/m, lies 24 meV per atom below the crystal."]}, "run_times": {"this_property": ["r²SCAN+SOC single point with band energies, 3 runs (6 atoms, 196 k-points): from 13 s (bands at 26 k-points) to 32 s (bands at 48 k-points) on 16 vCPUs (Intel Xeon), summing to 62 s.", "r²SCAN+SOC single point with band energies, 4 runs (6 atoms, 196 k-points): from 17 s (bands at 8 k-points) to 45 s (bands at 5 k-points) on 4 vCPUs (Intel Xeon), summing to 1.9 min.", "Gaussian-process model of a hybrid's correction to the bands, 3 runs: 1 s each on 4 vCPUs (Intel Xeon), summing to 3 s.", "HSE06+SOC single point with band energies, 2 runs (6 atoms, 32 k-points, light settings): 2.5 min (bands at 17 k-points) and 3.1 min (bands at 21 k-points) on 16 vCPUs (Intel Xeon).", "BoltzTraP2, band interpolation and Boltzmann transport (6 atoms, 6 bands, 135 irreducible k-points): 11 s on 4 vCPUs (Intel Xeon).", "BoltzTraP2, band interpolation and search for valleys (6 atoms, 6 bands, 135 irreducible k-points): 9 s on 4 vCPUs (Intel Xeon).", "Together these used 1.9 vCPU-hours."]}}